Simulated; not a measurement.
{"material": "amorphous Zn₀.₈Al₀.₂O₁.₁ on GaSb", "family": "amorphous insulators on silicon, germanium and other cubic channels", "design": {"channel": "GaSb", "host": "Zn", "guest": "Al", "share": 0.2, "nitrogen": 0}, "what": "one cell of amorphous Zn₀.₈Al₀.₂O₁.₁", "formula": "Al14Zn56O77", "method": "Quenched from the melt with the learned potential PET-MAD, which also gave the vibrations, and relaxed with its cell in r²SCAN (our DFT code). The gap with vibrations is from one snapshot, so its difference from the gap at rest is noisy. A gap is at Γ. It passes over one filled level for every 20 anions, and up to as many empty ones that are spread over fewer than ten atoms. The optical permittivity is from r²SCAN in VASP.", "check_against_measurements": {"summary": "This method failed its check, against internal photoemission from one group on 12 channels and photoemission from seven groups on silicon. Between channels, a change in the insulator's conduction edge over the channel's valence edge was 0.68 eV off (root mean square), where 0.5 was allowed and predicting no change gives 0.70. A change of insulator was 0.69 eV off for electrons, against 0.64, and 0.87 for holes, against 0.92. Without silica, both were about twice as far off as predicting no change. Against internal photoemission, the conduction edges of insulators other than silica lay 0.5 eV too low on silicon, on average, and 0.5 eV too high on germanium. Barriers for holes were 0.7 eV too high on average, and Al₂O₃'s and HfO₂'s on silicon 0.9 to 2.3 eV too high. Nine of the alloy channels weren't compared, SiGe among them. The channel's gap, which the barrier for electrons subtracts, is unchecked, as are the density, the permittivity and the bonds.", "properties": {}}, "caveats": ["By our own rule, a cell is partly crystallised if its cations' strongest Bragg peak is over half a perfect crystal's. Glassy ones have 0.15 to 0.4 of it, and some lie between.", "The hybrid's gaps of these glasses can miss those of real films by about 2 eV either way. Silica's is 9.9 eV against a measured 8.9 (Afanas'ev and Stesmans, 2000)."], "quench_ps": 15.9, "partly_crystallised": false, "density_g_cm3": 4.51, "optical_permittivity_zz": 3.484, "gap_ev": {"r2scan": 1.884, "hse06": 3.119, "dielectric_dependent_pbe0": 4.21, "dielectric_dependent_pbe0_with_vibrations": 4.078}, "cations": {"Al": {"anions_around": 4.071, "median_bond_angstrom": 1.763}, "Zn": {"anions_around": 3.946, "median_bond_angstrom": 1.982}}, "largest_force_left_ev_angstrom": 0.015, "structure_from_learned_potential": {"lattice_angstrom": [[12.551, 0.0, 0.0], [0.0, 12.551, 0.0], [0.0, 0.0, 12.551]], "sites_fractional": [["O", 0.3659, 0.6276, 0.9804], ["O", 0.48, 0.9132, 0.6348], ["Zn", 0.0081, 0.3607, 0.1022], ["O", 0.6064, 0.6729, 0.6846], ["Zn", 0.3939, 0.4764, 0.9712], ["O", 0.116, 0.0242, 0.8423], ["O", 0.9669, 0.8799, 0.9694], ["O", 0.6262, 0.3856, 0.0965], ["Zn", 0.8632, 0.9812, 0.2662], ["O", 0.8122, 0.2821, 0.5627], ["Zn", 0.031, 0.4946, 0.3125], ["Zn", 0.094, 0.9151, 0.4664], ["O", 0.7264, 0.1773, 0.135], ["Zn", 0.8829, 0.5486, 0.5716], ["O", 0.3434, 0.7091, 0.2508], ["Zn", 0.168, 0.379, 0.9675], ["Zn", 0.6531, 0.5514, 0.6006], ["O", 0.9918, 0.2284, 0.4855], ["O", 0.0368, 0.8858, 0.5999], ["O", 0.8612, 0.7395, 0.3821], ["Al", 0.6269, 0.5113, 0.0272], ["Zn", 0.0652, 0.5913, 0.1093], ["Al", 0.0185, 0.0059, 0.9414], ["Zn", 0.3982, 0.618, 0.1366], ["O", 0.9598, 0.4835, 0.1661], ["Zn", 0.2187, 0.8977, 0.0333], ["O", 0.4034, 0.3538, 0.7036], ["Zn", 0.6177, 0.9476, 0.5873], ["O", 0.5548, 0.1184, 0.2904], ["O", 0.0157, 0.7618, 0.7793], ["O", 0.4797, 0.2435, 0.5176], ["Zn", 0.1003, 0.1492, 0.1513], ["Zn", 0.8229, 0.5882, 0.3618], ["O", 0.2373, 0.9832, 0.4771], ["Zn", 0.0999, 0.9968, 0.6841], ["Zn", 0.7021, 0.1856, 0.6124], ["O", 0.07, 0.6396, 0.26], ["Zn", 0.7294, 0.2956, 0.0253], ["Zn", 0.2582, 0.3721, 0.186], ["Al", 0.9698, 0.7731, 0.6459], ["O", 0.7799, 0.5046, 0.6867], ["O", 0.0604, 0.1454, 0.6619], ["O", 0.8343, 0.7954, 0.6195], ["Zn", 0.1955, 0.7281, 0.2528], ["O", 0.9485, 0.8738, 0.2015], ["Zn", 0.0984, 0.9416, 0.22], ["O", 0.3954, 0.251, 0.1516], ["Zn", 0.2425, 0.4569, 0.4203], ["Zn", 0.4868, 0.3714, 0.197], ["O", 0.1323, 0.8073, 0.1236], ["Zn", 0.3985, 0.8595, 0.2189], ["Zn", 0.2684, 0.4109, 0.6449], ["Zn", 0.4107, 0.1215, 0.2318], ["Zn", 0.1278, 0.1807, 0.8067], ["Zn", 0.7186, 0.4017, 0.2409], ["O", 0.2073, 0.6477, 0.7535], ["O", 0.558, 0.6037, 0.1083], ["O", 0.5416, 0.0778, 0.0824], ["O", 0.144, 0.2914, 0.1073], ["O", 0.6627, 0.0772, 0.5165], ["O", 0.2515, 0.307, 0.5194], ["O", 0.5474, 0.453, 0.5457], ["O", 0.2789, 0.526, 0.5448], ["O", 0.3755, 0.8686, 0.0639], ["Zn", 0.8076, 0.0186, 0.7843], ["O", 0.9204, 0.4827, 0.4266], ["O", 0.9443, 0.1226, 0.2221], ["Zn", 0.8206, 0.5486, 0.8405], ["Zn", 0.4569, 0.9818, 0.0122], ["O", 0.5152, 0.5995, 0.376], ["Al", 0.5122, 0.3376, 0.6174], ["Al", 0.9268, 0.1981, 0.6186], ["Zn", 0.0044, 0.1252, 0.373], ["Zn", 0.4246, 0.721, 0.397], ["Zn", 0.0605, 0.5997, 0.7392], ["O", 0.9982, 0.6432, 0.6009], ["O", 0.1335, 0.0788, 0.2954], ["O", 0.3024, 0.38, 0.8997], ["O", 0.0587, 0.2956, 0.8888], ["Al", 0.5065, 0.4647, 0.4106], ["O", 0.5533, 0.4946, 0.9029], ["O", 0.1224, 0.84, 0.3413], ["Al", 0.9945, 0.8109, 0.0869], ["O", 0.1655, 0.421, 0.3008], ["O", 0.1455, 0.5293, 0.9993], ["O", 0.829, 0.3077, 0.2849], ["Al", 0.8512, 0.2158, 0.1819], ["Al", 0.3606, 0.2708, 0.4449], ["O", 0.585, 0.4037, 0.3121], ["Zn", 0.989, 0.7635, 0.3158], ["Zn", 0.6017, 0.6019, 0.2529], ["O", 0.3883, 0.3938, 0.381], ["O", 0.1232, 0.3769, 0.6845], ["O", 0.2426, 0.9219, 0.7013], ["O", 0.8912, 0.2743, 0.0578], ["O", 0.2806, 0.177, 0.7959], ["O", 0.9025, 0.0749, 0.8902], ["O", 0.9197, 0.2858, 0.7357], ["O", 0.1036, 0.0228, 0.0597], ["Zn", 0.8775, 0.3319, 0.43], ["Zn", 0.3866, 0.7754, 0.9357], ["O", 0.3239, 0.9911, 0.2448], ["O", 0.4848, 0.2554, 0.8912], ["Zn", 0.5627, 0.1515, 0.4309], ["O", 0.3359, 0.1614, 0.3686], ["O", 0.7832, 0.6996, 0.8473], ["Zn", 0.1691, 0.8081, 0.779], ["Al", 0.2585, 0.047, 0.3559], ["O", 0.3743, 0.4615, 0.1322], ["O", 0.9702, 0.5011, 0.8114], ["Zn", 0.897, 0.2305, 0.8983], ["Zn", 0.7251, 0.7754, 0.7324], ["Zn", 0.2202, 0.635, 0.9196], ["Zn", 0.5314, 0.9215, 0.7896], ["Zn", 0.3308, 0.9084, 0.5727], ["O", 0.4881, 0.7686, 0.8233], ["Zn", 0.5584, 0.6318, 0.8314], ["O", 0.7451, 0.6221, 0.4995], ["Al", 0.3654, 0.2836, 0.8212], ["Al", 0.6387, 0.0837, 0.185], ["O", 0.7136, 0.9767, 0.2373], ["Zn", 0.6026, 0.3391, 0.8456], ["Al", 0.7825, 0.7581, 0.4941], ["Zn", 0.8148, 0.0001, 0.5119], ["Zn", 0.2725, 0.653, 0.6172], ["Zn", 0.8449, 0.572, 0.1032], ["Zn", 0.4751, 0.2113, 0.0306], ["O", 0.3668, 0.7504, 0.5446], ["O", 0.75, 0.5587, 0.2323], ["O", 0.5031, 0.8357, 0.3273], ["O", 0.4319, 0.0002, 0.8674], ["O", 0.927, 0.9941, 0.4119], ["O", 0.2303, 0.7968, 0.9167], ["Zn", 0.7804, 0.3552, 0.7104], ["O", 0.9443, 0.6852, 0.0504], ["O", 0.75, 0.3002, 0.8743], ["Al", 0.021, 0.3764, 0.7772], ["O", 0.7028, 0.8731, 0.4755], ["Zn", 0.4817, 0.7552, 0.6514], ["Zn", 0.1237, 0.2569, 0.5709], ["O", 0.6841, 0.9311, 0.7451], ["O", 0.7599, 0.524, 0.9859], ["Zn", 0.6333, 0.8992, 0.3378], ["Zn", 0.2977, 0.0248, 0.8025], ["O", 0.6233, 0.2947, 0.6917], ["O", 0.8383, 0.0859, 0.6453], ["Zn", 0.9138, 0.7521, 0.8979]]}, "structure_after_r2scan": {"lattice_angstrom": [[12.474, 0.137, 0.082], [0.137, 12.526, 0.188], [0.082, 0.188, 12.424]], "sites_fractional": [["O", 0.3614, 0.6269, 0.9793], ["O", 0.4786, 0.9237, 0.6253], ["Zn", 0.0107, 0.3637, 0.1137], ["O", 0.6079, 0.6774, 0.6841], ["Zn", 0.394, 0.4751, 0.9707], ["O", 0.1182, 0.0223, 0.8405], ["O", 0.9681, 0.8776, 0.9672], ["O", 0.619, 0.3971, 0.1115], ["Zn", 0.8661, 0.9845, 0.2652], ["O", 0.8093, 0.2812, 0.5634], ["Zn", 0.0312, 0.4908, 0.3207], ["Zn", 0.0808, 0.9181, 0.4635], ["O", 0.7242, 0.1867, 0.1296], ["Zn", 0.8789, 0.551, 0.5746], ["O", 0.3433, 0.7014, 0.2566], ["Zn", 0.1628, 0.3793, 0.9658], ["Zn", 0.6478, 0.5524, 0.6031], ["O", 0.9923, 0.2286, 0.4814], ["O", 0.0358, 0.8874, 0.605], ["O", 0.847, 0.7474, 0.3739], ["Al", 0.6201, 0.5193, 0.0316], ["Zn", 0.0641, 0.5896, 0.1162], ["Al", 0.0195, 0.004, 0.9411], ["Zn", 0.3974, 0.614, 0.1363], ["O", 0.956, 0.4845, 0.1754], ["Zn", 0.216, 0.8924, 0.0306], ["O", 0.4009, 0.3525, 0.7057], ["Zn", 0.589, 0.9758, 0.5418], ["O", 0.5692, 0.1137, 0.2967], ["O", 0.0094, 0.7567, 0.7792], ["O", 0.486, 0.2421, 0.5189], ["Zn", 0.1009, 0.1458, 0.146], ["Zn", 0.8163, 0.5922, 0.3633], ["O", 0.2244, 0.9838, 0.4819], ["Zn", 0.1055, 0.9992, 0.6774], ["Zn", 0.7028, 0.1787, 0.6189], ["O", 0.0677, 0.6364, 0.2675], ["Zn", 0.741, 0.3343, 0.0287], ["Zn", 0.263, 0.3613, 0.1868], ["Al", 0.964, 0.7757, 0.6451], ["O", 0.7751, 0.5036, 0.6895], ["O", 0.0638, 0.1478, 0.6594], ["O", 0.829, 0.8067, 0.613], ["Zn", 0.1942, 0.7214, 0.2605], ["O", 0.9503, 0.8742, 0.2022], ["Zn", 0.0984, 0.9353, 0.2205], ["O", 0.394, 0.2466, 0.1656], ["Zn", 0.25, 0.4567, 0.4136], ["Zn", 0.4866, 0.3657, 0.21], ["O", 0.1321, 0.7991, 0.1246], ["Zn", 0.4049, 0.8457, 0.217], ["Zn", 0.2684, 0.4127, 0.6403], ["Zn", 0.4242, 0.1121, 0.2465], ["Zn", 0.1272, 0.1796, 0.8053], ["Zn", 0.7141, 0.4115, 0.2483], ["O", 0.2067, 0.6469, 0.7477], ["O", 0.5557, 0.6221, 0.1001], ["O", 0.5364, 0.0757, 0.0881], ["O", 0.1448, 0.2887, 0.1085], ["O", 0.6739, 0.0925, 0.5011], ["O", 0.256, 0.3087, 0.5185], ["O", 0.5483, 0.4498, 0.5515], ["O", 0.2875, 0.5294, 0.5351], ["O", 0.3725, 0.8676, 0.0628], ["Zn", 0.8078, 0.0197, 0.7953], ["O", 0.9148, 0.484, 0.4303], ["O", 0.9443, 0.1255, 0.2201], ["Zn", 0.8174, 0.545, 0.8413], ["Zn", 0.4581, 0.9815, 0.0123], ["O", 0.5206, 0.5797, 0.3635], ["Al", 0.5122, 0.3315, 0.6217], ["Al", 0.927, 0.1976, 0.6186], ["Zn", 0.0056, 0.1267, 0.3695], ["Zn", 0.4288, 0.6993, 0.3968], ["Zn", 0.0601, 0.599, 0.7349], ["O", 0.9924, 0.6475, 0.5967], ["O", 0.137, 0.0718, 0.2894], ["O", 0.3014, 0.3799, 0.9033], ["O", 0.0596, 0.2954, 0.886], ["Al", 0.5147, 0.4505, 0.4134], ["O", 0.5525, 0.4969, 0.9056], ["O", 0.1199, 0.8335, 0.3464], ["Al", 0.9935, 0.8084, 0.0883], ["O", 0.1676, 0.4182, 0.2993], ["O", 0.1391, 0.5285, 0.0004], ["O", 0.8266, 0.309, 0.2846], ["Al", 0.8474, 0.2197, 0.18], ["Al", 0.3658, 0.2635, 0.4462], ["O", 0.5983, 0.3591, 0.3401], ["Zn", 0.985, 0.7607, 0.3216], ["Zn", 0.6004, 0.6493, 0.2445], ["O", 0.3957, 0.3857, 0.3732], ["O", 0.1203, 0.3828, 0.6753], ["O", 0.2447, 0.9183, 0.702], ["O", 0.8938, 0.2853, 0.0586], ["O", 0.2809, 0.1756, 0.8009], ["O", 0.9041, 0.0789, 0.8951], ["O", 0.9208, 0.2859, 0.7333], ["O", 0.1046, 0.0184, 0.059], ["Zn", 0.8732, 0.3333, 0.4292], ["Zn", 0.383, 0.7763, 0.9319], ["O", 0.3452, 0.9772, 0.2668], ["O", 0.4827, 0.253, 0.8971], ["Zn", 0.6009, 0.2078, 0.407], ["O", 0.3327, 0.1566, 0.3732], ["O", 0.7796, 0.6961, 0.8503], ["Zn", 0.1616, 0.8061, 0.7748], ["Al", 0.2592, 0.0419, 0.3585], ["O", 0.3785, 0.4579, 0.1336], ["O", 0.968, 0.5004, 0.8086], ["Zn", 0.8974, 0.2335, 0.9022], ["Zn", 0.7231, 0.7817, 0.7354], ["Zn", 0.2159, 0.635, 0.9207], ["Zn", 0.5372, 0.9299, 0.7846], ["Zn", 0.3275, 0.9087, 0.5696], ["O", 0.4862, 0.774, 0.8186], ["Zn", 0.5567, 0.6352, 0.8313], ["O", 0.7408, 0.6271, 0.5022], ["Al", 0.363, 0.2818, 0.8254], ["Al", 0.6432, 0.0864, 0.1797], ["O", 0.7218, 0.9739, 0.2189], ["Zn", 0.6027, 0.3319, 0.852], ["Al", 0.7724, 0.7637, 0.4922], ["Zn", 0.8143, 0.9982, 0.518], ["Zn", 0.2771, 0.6533, 0.612], ["Zn", 0.8406, 0.5736, 0.1084], ["Zn", 0.4686, 0.2135, 0.0395], ["O", 0.3752, 0.7511, 0.538], ["O", 0.7396, 0.5664, 0.2357], ["O", 0.5364, 0.7907, 0.292], ["O", 0.4303, 0.997, 0.8666], ["O", 0.9286, 0.994, 0.4135], ["O", 0.2252, 0.7951, 0.9132], ["Zn", 0.777, 0.3531, 0.7092], ["O", 0.939, 0.6853, 0.0557], ["O", 0.7525, 0.3094, 0.8765], ["Al", 0.0193, 0.3764, 0.7723], ["O", 0.6888, 0.8775, 0.4668], ["Zn", 0.4843, 0.7651, 0.6512], ["Zn", 0.124, 0.261, 0.564], ["O", 0.6894, 0.9339, 0.763], ["O", 0.7585, 0.513, 0.9937], ["Zn", 0.6464, 0.8859, 0.3161], ["Zn", 0.2931, 0.02, 0.8058], ["O", 0.622, 0.285, 0.6986], ["O", 0.8409, 0.0844, 0.6501], ["Zn", 0.9083, 0.7506, 0.9016]]}, "run_times": ["r²SCAN and HSE06 on the channel's crystal in our DFT code (8 atoms): 64 s on 16 vCPUs (AMD EPYC).", "melt, quench and vibrations of the glass with PET-MAD, 6 runs (147 atoms): 2,968 to 3,508 s each on 4 vCPUs (AMD EPYC, Intel Xeon).", "r²SCAN relaxation of the glass in our DFT code, 6 runs (147 atoms): 330 to 1,006 s each on 16 vCPUs (Intel Xeon).", "levels of the glass in our DFT code, once with HSE06 and twice with dielectric-dependent PBE0, 6 runs (147 atoms): 983 to 1,627 s each on 16 vCPUs (Intel Xeon).", "melt and quench of the insulator on the channel with PET-MAD, 10 runs (310 atoms): 1,059 to 1,862 s each on 16 vCPUs (AMD EPYC, Intel Xeon).", "r²SCAN relaxation of the stack in our DFT code, 10 runs (310 atoms): 411 to 1,276 s each on 16 vCPUs (AMD EPYC, Intel Xeon)."]}